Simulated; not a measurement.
{"material": "amorphous Tb₀.₈Mg₀.₂O₁.₄ on GaN", "family": "amorphous insulators on GaN and silicon carbide", "design": {"channel": "GaN", "host": "Tb", "guest": "Mg", "share": 0.2, "nitrogen": 0}, "what": "one periodic stack of amorphous Tb₀.₈Mg₀.₂O₁.₄ and GaN(0001), with two interfaces", "formula": "Ga120Mg9Tb36H18N120O72", "method": "Quenched from the melt with the learned potential PET-MAD, and partly relaxed in r²SCAN (our DFT code) with the channel's inner planes held. The barriers use this stack's line-up, HSE06 edges for the channel, and dielectric-dependent PBE0 edges for the vibrating glass. The channel is two mirrored halves, whose backs are capped with hydrogen and face each other across a gap.", "check_against_measurements": {"summary": "Barriers for holes were compared with 18 photoemission values from three groups, mostly of simple oxides on GaN. A change of insulator within one group's values was 0.63 eV off, against 1.03 eV for predicting no change, but among the metal oxides alone it was hardly better than predicting no change. Barriers for electrons failed the same check (1.6 eV off, no better than no change), and oxynitrides, the interface's own dipole and the other properties are unchecked.", "properties": {"barrier for holes": {"bar": "missed, with an error in a change of 0.63 eV, where 0.5 was allowed and predicting no change gives 1.03", "least_change_taken_as_resolved": "0.65 eV"}}, "failed": {"barrier for electrons": "an error in a change of 1.63 eV, against a bar of 0.50 and 1.60 for predicting no change"}}, "known_limit": "Against 12 measured cases on GaN and SiC, ten of this method's conduction edges were within about 0.8 eV, as often high as low. MgO's was about 3 eV too low, and that of an oxide of Al and Ti 1.5 eV too high. So a change in the barrier for electrons between insulators was no better than predicting none. Where our DFT code holds a lanthanide's 4f shell in the core, it uses pslibrary's PAW files with an added f projector. That projector was set by agreement with VASP, so a repeat in VASP isn't wholly independent.", "caveats": ["The learned potential treated Tb as Y. DFT has Tb with its 4f shell in the core, so the edges leave out any 4f levels.", "By our own rule, a cell is partly crystallised if its cations' strongest Bragg peak is over half a perfect crystal's. Glassy ones have 0.15 to 0.4 of it, and some lie between.", "The hybrid's gaps of these glasses can miss those of real films by about 2 eV either way. Silica's is 9.9 eV against a measured 8.9 (Afanas'ev and Stesmans, 2000), and MgO's barriers on GaN are 2.3 eV for holes and 0.1 for electrons, against a measured 1.2 and 2.8 (Supardan and colleagues, 2019)."], "quench_ps": 13.8, "partly_crystallised": false, "strongest_bragg_peak_of_the_cations": 0.296, "barriers_ev": {"electrons": 1.142, "holes": 1.158}, "r2scan_gap_at_one_k_point_ev": 2.275, "largest_force_left_ev_angstrom": 0.11, "structure_from_learned_potential": {"lattice_angstrom": [[9.567, 5.524, 0.0], [-9.567, 5.524, 0.0], [0.0, 0.0, 45.611]], "sites_fractional": [["Ga", 0.0078, 0.5037, 0.6128], ["Ga", 0.1651, 0.8415, 0.6155], ["Ga", 0.9983, 0.9981, 0.6162], ["Ga", 0.1598, 0.3236, 0.6167], ["Ga", 0.3323, 0.6668, 0.6153], ["Ga", 0.3463, 0.1768, 0.6152], ["Ga", 0.4937, 0.5064, 0.6127], ["Ga", 0.6737, 0.8348, 0.6163], ["Ga", 0.4964, 0.9932, 0.6143], ["Ga", 0.667, 0.3312, 0.6118], ["Ga", 0.8282, 0.6548, 0.6166], ["Ga", 0.8252, 0.1701, 0.6157], ["N", 0.171, 0.6765, 0.6009], ["N", 0.3347, 0.0044, 0.6009], ["N", 0.1693, 0.1627, 0.6023], ["N", 0.3208, 0.495, 0.6007], ["N", 0.5033, 0.8289, 0.6013], ["N", 0.5045, 0.3427, 0.5999], ["N", 0.6693, 0.6671, 0.6009], ["N", 0.8357, 0.0062, 0.6022], ["N", 0.6601, 0.1611, 0.5997], ["N", 0.8369, 0.4979, 0.6001], ["N", 0.9918, 0.8284, 0.6022], ["N", 0.9974, 0.3295, 0.6011], ["Ga", 0.168, 0.6687, 0.5582], ["Ga", 0.3335, 0.0007, 0.5583], ["Ga", 0.1671, 0.1662, 0.5589], ["Ga", 0.3307, 0.4991, 0.5581], ["Ga", 0.5008, 0.8324, 0.5585], ["Ga", 0.5001, 0.3343, 0.5575], ["Ga", 0.6679, 0.6673, 0.5583], ["Ga", 0.8337, 0.0009, 0.5589], ["Ga", 0.6661, 0.1653, 0.5575], ["Ga", 0.8341, 0.5007, 0.5577], ["Ga", 0.9986, 0.8324, 0.5589], ["Ga", 0.9998, 0.3321, 0.5584], ["N", 0.0, 0.5, 0.5442], ["N", 0.1667, 0.8333, 0.5442], ["N", 0.0, 0.0, 0.5442], ["N", 0.1667, 0.3333, 0.5442], ["N", 0.3333, 0.6667, 0.5442], ["N", 0.3333, 0.1667, 0.5442], ["N", 0.5, 0.5, 0.5442], ["N", 0.6667, 0.8333, 0.5442], ["N", 0.5, 0.0, 0.5442], ["N", 0.6667, 0.3333, 0.5442], ["N", 0.8333, 0.6667, 0.5442], ["N", 0.8333, 0.1667, 0.5442], ["Ga", 0.0, 0.5, 0.5013], ["Ga", 0.1667, 0.8333, 0.5013], ["Ga", 0.0, 0.0, 0.5013], ["Ga", 0.1667, 0.3333, 0.5013], ["Ga", 0.3333, 0.6667, 0.5013], ["Ga", 0.3333, 0.1667, 0.5013], ["Ga", 0.5, 0.5, 0.5013], ["Ga", 0.6667, 0.8333, 0.5013], ["Ga", 0.5, 0.0, 0.5013], ["Ga", 0.6667, 0.3333, 0.5013], ["Ga", 0.8333, 0.6667, 0.5013], ["Ga", 0.8333, 0.1667, 0.5013], ["N", 0.1667, 0.6667, 0.4872], ["N", 0.3333, 1.0, 0.4872], ["N", 0.1667, 0.1667, 0.4872], ["N", 0.3333, 0.5, 0.4872], ["N", 0.5, 0.8333, 0.4872], ["N", 0.5, 0.3333, 0.4872], ["N", 0.6667, 0.6667, 0.4872], ["N", 0.8333, 1.0, 0.4872], ["N", 0.6667, 0.1667, 0.4872], ["N", 0.8333, 0.5, 0.4872], ["N", 0.0, 0.8333, 0.4872], ["N", 1.0, 0.3333, 0.4872], ["Ga", 0.1667, 0.6667, 0.4443], ["Ga", 0.3333, 1.0, 0.4443], ["Ga", 0.1667, 0.1667, 0.4443], ["Ga", 0.3333, 0.5, 0.4443], ["Ga", 0.5, 0.8333, 0.4443], ["Ga", 0.5, 0.3333, 0.4443], ["Ga", 0.6667, 0.6667, 0.4443], ["Ga", 0.8333, 1.0, 0.4443], ["Ga", 0.6667, 0.1667, 0.4443], ["Ga", 0.8333, 0.5, 0.4443], ["Ga", 0.0, 0.8333, 0.4443], ["Ga", 1.0, 0.3333, 0.4443], ["N", 0.0, 0.5, 0.4303], ["N", 0.1667, 0.8333, 0.4303], ["N", 0.0, 0.0, 0.4303], ["N", 0.1667, 0.3333, 0.4303], ["N", 0.3333, 0.6667, 0.4303], ["N", 0.3333, 0.1667, 0.4303], ["N", 0.5, 0.5, 0.4303], ["N", 0.6667, 0.8333, 0.4303], ["N", 0.5, 0.0, 0.4303], ["N", 0.6667, 0.3333, 0.4303], ["N", 0.8333, 0.6667, 0.4303], ["N", 0.8333, 0.1667, 0.4303], ["Ga", 0.0, 0.5, 0.3874], ["Ga", 0.1667, 0.8333, 0.3874], ["Ga", 0.0, 0.0, 0.3874], ["Ga", 0.1667, 0.3333, 0.3874], ["Ga", 0.3333, 0.6667, 0.3874], ["Ga", 0.3333, 0.1667, 0.3874], ["Ga", 0.5, 0.5, 0.3874], ["Ga", 0.6667, 0.8333, 0.3874], ["Ga", 0.5, 0.0, 0.3874], ["Ga", 0.6667, 0.3333, 0.3874], ["Ga", 0.8333, 0.6667, 0.3874], ["Ga", 0.8333, 0.1667, 0.3874], ["N", 0.1667, 0.6667, 0.3733], ["N", 0.3333, 1.0, 0.3733], ["N", 0.1667, 0.1667, 0.3733], ["N", 0.3333, 0.5, 0.3733], ["N", 0.5, 0.8333, 0.3733], ["N", 0.5, 0.3333, 0.3733], ["N", 0.6667, 0.6667, 0.3733], ["N", 0.8333, 1.0, 0.3733], ["N", 0.6667, 0.1667, 0.3733], ["N", 0.8333, 0.5, 0.3733], ["N", 0.0, 0.8333, 0.3733], ["N", 1.0, 0.3333, 0.3733], ["H", 0.3333, 1.0, 0.351], ["H", 0.1667, 0.1667, 0.351], ["H", 0.3333, 0.5, 0.351], ["H", 0.5, 0.8333, 0.351], ["H", 0.6667, 0.6667, 0.351], ["H", 0.6667, 0.1667, 0.351], ["H", 0.8333, 0.5, 0.351], ["H", 0.0, 0.8333, 0.351], ["H", 1.0, 0.3333, 0.351], ["Ga", 0.0035, 0.5072, 0.0014], ["Ga", 0.1768, 0.8382, 0.9994], ["Ga", 0.9911, 0.9924, 0.0022], ["Ga", 0.1605, 0.3302, 0.9992], ["Ga", 0.3323, 0.6664, 0.0085], ["Ga", 0.3302, 0.1705, 0.9994], ["Ga", 0.5104, 0.501, 0.9993], ["Ga", 0.6628, 0.829, 0.9997], ["Ga", 0.5031, 0.0079, 0.9985], ["Ga", 0.6686, 0.3313, 0.9984], ["Ga", 0.8369, 0.6665, 0.9977], ["Ga", 0.8326, 0.1667, 0.9983], ["N", 0.1696, 0.6714, 0.0164], ["N", 0.3374, 0.007, 0.0137], ["N", 0.1605, 0.1653, 0.0139], ["N", 0.3354, 0.498, 0.0121], ["N", 0.4986, 0.8368, 0.0138], ["N", 0.5006, 0.3319, 0.0137], ["N", 0.6717, 0.6676, 0.014], ["N", 0.826, 0.9982, 0.0143], ["N", 0.6686, 0.167, 0.014], ["N", 0.8329, 0.5004, 0.0137], ["N", 0.0045, 0.8304, 0.0135], ["N", 0.9997, 0.3356, 0.0139], ["Ga", 0.1651, 0.6675, 0.0587], ["Ga", 0.3342, 0.0012, 0.0565], ["Ga", 0.1662, 0.1662, 0.0569], ["Ga", 0.3338, 0.4973, 0.0573], ["Ga", 0.5023, 0.8366, 0.0576], ["Ga", 0.5006, 0.3324, 0.0564], ["Ga", 0.6682, 0.6669, 0.0566], ["Ga", 0.8322, 0.0005, 0.0569], ["Ga", 0.6674, 0.1673, 0.0564], ["Ga", 0.8323, 0.5, 0.0564], ["Ga", 0.0002, 0.8319, 0.0565], ["Ga", 0.9994, 0.333, 0.0566], ["N", 0.0, 0.5, 0.071], ["N", 0.1667, 0.8333, 0.071], ["N", 0.0, 0.0, 0.071], ["N", 0.1667, 0.3333, 0.071], ["N", 0.3333, 0.6667, 0.071], ["N", 0.3333, 0.1667, 0.071], ["N", 0.5, 0.5, 0.071], ["N", 0.6667, 0.8333, 0.071], ["N", 0.5, 0.0, 0.071], ["N", 0.6667, 0.3333, 0.071], ["N", 0.8333, 0.6667, 0.071], ["N", 0.8333, 0.1667, 0.071], ["Ga", 0.0, 0.5, 0.1139], ["Ga", 0.1667, 0.8333, 0.1139], ["Ga", 0.0, 0.0, 0.1139], ["Ga", 0.1667, 0.3333, 0.1139], ["Ga", 0.3333, 0.6667, 0.1139], ["Ga", 0.3333, 0.1667, 0.1139], ["Ga", 0.5, 0.5, 0.1139], ["Ga", 0.6667, 0.8333, 0.1139], ["Ga", 0.5, 0.0, 0.1139], ["Ga", 0.6667, 0.3333, 0.1139], ["Ga", 0.8333, 0.6667, 0.1139], ["Ga", 0.8333, 0.1667, 0.1139], ["N", 0.1667, 0.6667, 0.1279], ["N", 0.3333, 1.0, 0.1279], ["N", 0.1667, 0.1667, 0.1279], ["N", 0.3333, 0.5, 0.1279], ["N", 0.5, 0.8333, 0.1279], ["N", 0.5, 0.3333, 0.1279], ["N", 0.6667, 0.6667, 0.1279], ["N", 0.8333, 1.0, 0.1279], ["N", 0.6667, 0.1667, 0.1279], ["N", 0.8333, 0.5, 0.1279], ["N", 0.0, 0.8333, 0.1279], ["N", 1.0, 0.3333, 0.1279], ["Ga", 0.1667, 0.6667, 0.1708], ["Ga", 0.3333, 1.0, 0.1708], ["Ga", 0.1667, 0.1667, 0.1708], ["Ga", 0.3333, 0.5, 0.1708], ["Ga", 0.5, 0.8333, 0.1708], ["Ga", 0.5, 0.3333, 0.1708], ["Ga", 0.6667, 0.6667, 0.1708], ["Ga", 0.8333, 1.0, 0.1708], ["Ga", 0.6667, 0.1667, 0.1708], ["Ga", 0.8333, 0.5, 0.1708], ["Ga", 0.0, 0.8333, 0.1708], ["Ga", 1.0, 0.3333, 0.1708], ["N", 0.0, 0.5, 0.1849], ["N", 0.1667, 0.8333, 0.1849], ["N", 0.0, 0.0, 0.1849], ["N", 0.1667, 0.3333, 0.1849], ["N", 0.3333, 0.6667, 0.1849], ["N", 0.3333, 0.1667, 0.1849], ["N", 0.5, 0.5, 0.1849], ["N", 0.6667, 0.8333, 0.1849], ["N", 0.5, 0.0, 0.1849], ["N", 0.6667, 0.3333, 0.1849], ["N", 0.8333, 0.6667, 0.1849], ["N", 0.8333, 0.1667, 0.1849], ["Ga", 0.0, 0.5, 0.2278], ["Ga", 0.1667, 0.8333, 0.2278], ["Ga", 0.0, 0.0, 0.2278], ["Ga", 0.1667, 0.3333, 0.2278], ["Ga", 0.3333, 0.6667, 0.2278], ["Ga", 0.3333, 0.1667, 0.2278], ["Ga", 0.5, 0.5, 0.2278], ["Ga", 0.6667, 0.8333, 0.2278], ["Ga", 0.5, 0.0, 0.2278], ["Ga", 0.6667, 0.3333, 0.2278], ["Ga", 0.8333, 0.6667, 0.2278], ["Ga", 0.8333, 0.1667, 0.2278], ["N", 0.1667, 0.6667, 0.2418], ["N", 0.3333, 1.0, 0.2418], ["N", 0.1667, 0.1667, 0.2418], ["N", 0.3333, 0.5, 0.2418], ["N", 0.5, 0.8333, 0.2418], ["N", 0.5, 0.3333, 0.2418], ["N", 0.6667, 0.6667, 0.2418], ["N", 0.8333, 1.0, 0.2418], ["N", 0.6667, 0.1667, 0.2418], ["N", 0.8333, 0.5, 0.2418], ["N", 0.0, 0.8333, 0.2418], ["N", 1.0, 0.3333, 0.2418], ["H", 0.3333, 1.0, 0.2642], ["H", 0.1667, 0.1667, 0.2642], ["H", 0.3333, 0.5, 0.2642], ["H", 0.5, 0.8333, 0.2642], ["H", 0.6667, 0.6667, 0.2642], ["H", 0.6667, 0.1667, 0.2642], ["H", 0.8333, 0.5, 0.2642], ["H", 0.0, 0.8333, 0.2642], ["H", 1.0, 0.3333, 0.2642], ["Tb", 0.3467, 0.0361, 0.9312], ["Tb", 0.5198, 0.753, 0.8108], ["O", 0.939, 0.0356, 0.8989], ["Tb", 0.2094, 0.0806, 0.6787], ["O", 0.3538, 0.0263, 0.7052], ["O", 0.4605, 0.5382, 0.8367], ["O", 0.3443, 0.5191, 0.7142], ["O", 0.5133, 0.0169, 0.9576], ["Tb", 0.638, 0.618, 0.7551], ["Tb", 0.3172, 0.6755, 0.7479], ["O", 0.974, 0.3288, 0.7055], ["O", 0.3895, 0.2196, 0.6556], ["O", 0.6509, 0.3455, 0.7066], ["O", 0.4766, 0.5298, 0.6522], ["O", 0.4925, 0.3864, 0.7561], ["O", 0.832, 0.9569, 0.7129], ["Tb", 0.9608, 0.4569, 0.8692], ["O", 0.0341, 0.508, 0.6524], ["O", 0.1506, 0.6394, 0.7099], ["O", 0.2486, 0.2872, 0.799], ["Mg", 0.4979, 0.0213, 0.8], ["O", 0.1644, 0.1472, 0.7227], ["O", 0.093, 0.6823, 0.8848], ["Tb", 0.3487, 0.4414, 0.9327], ["Tb", 0.7926, 0.8432, 0.9306], ["O", 0.4022, 0.1061, 0.7757], ["O", 0.1594, 0.4238, 0.8626], ["O", 0.8897, 0.398, 0.9136], ["O", 0.0936, 0.0239, 0.845], ["O", 0.7501, 0.1961, 0.8684], ["Tb", 0.474, 0.3999, 0.8064], ["O", 0.1433, 0.4408, 0.7634], ["Tb", 0.0048, 0.8282, 0.8694], ["O", 0.668, 0.3222, 0.652], ["Tb", 0.6033, 0.2691, 0.7523], ["Mg", 0.1817, 0.7632, 0.8058], ["O", 0.7876, 0.8229, 0.8448], ["O", 0.4102, 0.9314, 0.9004], ["O", 0.6362, 0.9898, 0.8216], ["O", 0.8641, 0.4892, 0.7543], ["O", 0.4464, 0.2496, 0.8424], ["Mg", 0.619, 0.2613, 0.8618], ["O", 0.8945, 0.1081, 0.7667], ["O", 0.0824, 0.9878, 0.7788], ["O", 0.1485, 0.3273, 0.9575], ["O", 0.5144, 0.4951, 0.8947], ["Tb", 0.6752, 0.605, 0.8575], ["O", 0.9144, 0.124, 0.8349], ["Mg", 0.4176, 0.2971, 0.8822], ["O", 0.717, 0.8214, 0.7763], ["Tb", 0.8996, 0.9637, 0.8058], ["O", 0.0484, 0.5454, 0.9629], ["O", 0.4756, 0.865, 0.7738], ["O", 0.5434, 0.2481, 0.9035], ["Tb", 0.8509, 0.5123, 0.8048], ["Tb", 0.075, 0.1889, 0.8672], ["O", 0.7059, 0.8372, 0.6562], ["O", 0.2478, 0.2581, 0.9013], ["Tb", 0.3143, 0.7987, 0.864], ["Tb", 0.0407, 0.6973, 0.9329], ["Tb", 0.7156, 0.9713, 0.8657], ["O", 0.8159, 0.6914, 0.8984], ["O", 0.1319, 0.286, 0.6573], ["Tb", 0.2553, 0.0855, 0.8138], ["Tb", 0.9214, 0.3113, 0.7527], ["O", 0.1256, 0.9316, 0.9128], ["O", 0.3292, 0.6684, 0.6564], ["O", 0.9624, 0.3991, 0.8183], ["O", 0.4753, 0.8273, 0.7136], ["O", 0.7955, 0.1822, 0.657], ["O", 0.4779, 0.966, 0.654], ["O", 0.6585, 0.6373, 0.7063], ["O", 0.9975, 0.9966, 0.6579], ["Tb", 0.577, 0.1315, 0.6843], ["O", 0.8483, 0.1869, 0.9583], ["Tb", 0.701, 0.1764, 0.9246], ["Tb", 0.6681, 0.9542, 0.7454], ["O", 0.2993, 0.169, 0.9595], ["Tb", 0.9262, 0.1314, 0.681], ["Mg", 0.9826, 0.01, 0.7425], ["O", 0.3397, 0.612, 0.9139], ["Tb", 0.2789, 0.3531, 0.7482], ["O", 0.8413, 0.6612, 0.9566], ["Mg", 0.3802, 0.5641, 0.8734], ["Tb", 0.1796, 0.4759, 0.6821], ["Tb", 0.8606, 0.7971, 0.6846], ["Mg", 0.7958, 0.1967, 0.8218], ["O", 0.282, 0.6678, 0.819], ["O", 0.6927, 0.2537, 0.7942], ["O", 0.4974, 0.7705, 0.8625], ["Tb", 0.1001, 0.1104, 0.9351], ["O", 0.6748, 0.3229, 0.9585], ["Tb", 0.1809, 0.4449, 0.8128], ["O", 0.5253, 0.4887, 0.9592], ["O", 0.219, 0.8409, 0.9599], ["O", 0.1758, 0.7638, 0.7636], ["Tb", 0.4729, 0.8214, 0.9325], ["Mg", 0.0203, 0.6628, 0.7363], ["Tb", 0.2904, 0.8201, 0.6811], ["O", 0.0077, 0.7084, 0.8269], ["O", 0.6902, 0.1483, 0.7291], ["Tb", 0.8585, 0.4199, 0.679], ["O", 0.673, 0.9496, 0.913], ["O", 0.7612, 0.4598, 0.853], ["Tb", 0.6738, 0.474, 0.9293], ["O", 0.8086, 0.6074, 0.6578], ["O", 0.165, 0.8779, 0.6554], ["O", 0.4352, 0.582, 0.7747], ["O", 0.6168, 0.7857, 0.9609], ["O", 0.3214, 0.9344, 0.8273], ["Mg", 0.9966, 0.3707, 0.9455], ["Tb", 0.5226, 0.7058, 0.6821], ["Tb", 0.577, 0.437, 0.6746], ["O", 0.9461, 0.9593, 0.9631], ["O", 0.0153, 0.8334, 0.7209], ["O", 0.6881, 0.5662, 0.8007], ["Tb", 0.2271, 0.9703, 0.7463]]}, "structure_after_r2scan": {"lattice_angstrom": [[9.567, 5.524, 0.0], [-9.567, 5.524, 0.0], [0.0, 0.0, 45.611]], "sites_fractional": [["Ga", 0.0064, 0.5035, 0.6138], ["Ga", 0.1636, 0.8405, 0.6152], ["Ga", 0.998, 0.9968, 0.6158], ["Ga", 0.1585, 0.3213, 0.6164], ["Ga", 0.3311, 0.6658, 0.6154], ["Ga", 0.3469, 0.176, 0.6153], ["Ga", 0.4919, 0.5065, 0.6131], ["Ga", 0.674, 0.8363, 0.6164], ["Ga", 0.4943, 0.9909, 0.6145], ["Ga", 0.667, 0.3313, 0.6122], ["Ga", 0.8267, 0.6549, 0.6158], ["Ga", 0.8247, 0.1704, 0.6154], ["N", 0.1698, 0.6755, 0.6012], ["N", 0.334, 0.0035, 0.6008], ["N", 0.1698, 0.1616, 0.6021], ["N", 0.3192, 0.494, 0.6007], ["N", 0.5025, 0.8277, 0.6013], ["N", 0.5045, 0.3433, 0.6002], ["N", 0.6674, 0.6676, 0.601], ["N", 0.8363, 0.0071, 0.6021], ["N", 0.6583, 0.1601, 0.5999], ["N", 0.8365, 0.4973, 0.6001], ["N", 0.9909, 0.8276, 0.6016], ["N", 0.9972, 0.3303, 0.6012], ["Ga", 0.1676, 0.6685, 0.5584], ["Ga", 0.3335, 0.0006, 0.5583], ["Ga", 0.1673, 0.1661, 0.5588], ["Ga", 0.3305, 0.499, 0.5582], ["Ga", 0.5007, 0.8323, 0.5586], ["Ga", 0.5003, 0.3346, 0.5577], ["Ga", 0.6675, 0.6674, 0.5584], ["Ga", 0.8337, 0.0011, 0.5589], ["Ga", 0.6657, 0.1652, 0.5576], ["Ga", 0.8342, 0.5004, 0.5578], ["Ga", 0.9985, 0.8323, 0.5586], ["Ga", 0.9998, 0.3326, 0.5585], ["N", 0.0, 0.5, 0.5442], ["N", 0.1667, 0.8333, 0.5442], ["N", 0.0, 0.0, 0.5442], ["N", 0.1667, 0.3333, 0.5442], ["N", 0.3333, 0.6667, 0.5442], ["N", 0.3333, 0.1667, 0.5442], ["N", 0.5, 0.5, 0.5442], ["N", 0.6667, 0.8333, 0.5442], ["N", 0.5, 0.0, 0.5442], ["N", 0.6667, 0.3333, 0.5442], ["N", 0.8333, 0.6667, 0.5442], ["N", 0.8333, 0.1667, 0.5442], ["Ga", 0.0, 0.5, 0.5013], ["Ga", 0.1667, 0.8333, 0.5013], ["Ga", 0.0, 0.0, 0.5013], ["Ga", 0.1667, 0.3333, 0.5013], ["Ga", 0.3333, 0.6667, 0.5013], ["Ga", 0.3333, 0.1667, 0.5013], ["Ga", 0.5, 0.5, 0.5013], ["Ga", 0.6667, 0.8333, 0.5013], ["Ga", 0.5, 0.0, 0.5013], ["Ga", 0.6667, 0.3333, 0.5013], ["Ga", 0.8333, 0.6667, 0.5013], ["Ga", 0.8333, 0.1667, 0.5013], ["N", 0.1667, 0.6667, 0.4872], ["N", 0.3333, 1.0, 0.4872], ["N", 0.1667, 0.1667, 0.4872], ["N", 0.3333, 0.5, 0.4872], ["N", 0.5, 0.8333, 0.4872], ["N", 0.5, 0.3333, 0.4872], ["N", 0.6667, 0.6667, 0.4872], ["N", 0.8333, 1.0, 0.4872], ["N", 0.6667, 0.1667, 0.4872], ["N", 0.8333, 0.5, 0.4872], ["N", 0.0, 0.8333, 0.4872], ["N", 1.0, 0.3333, 0.4872], ["Ga", 0.1667, 0.6667, 0.4443], ["Ga", 0.3333, 1.0, 0.4443], ["Ga", 0.1667, 0.1667, 0.4443], ["Ga", 0.3333, 0.5, 0.4443], ["Ga", 0.5, 0.8333, 0.4443], ["Ga", 0.5, 0.3333, 0.4443], ["Ga", 0.6667, 0.6667, 0.4443], ["Ga", 0.8333, 1.0, 0.4443], ["Ga", 0.6667, 0.1667, 0.4443], ["Ga", 0.8333, 0.5, 0.4443], ["Ga", 0.0, 0.8333, 0.4443], ["Ga", 1.0, 0.3333, 0.4443], ["N", 0.0, 0.5, 0.4303], ["N", 0.1667, 0.8333, 0.4303], ["N", 0.0, 0.0, 0.4303], ["N", 0.1667, 0.3333, 0.4303], ["N", 0.3333, 0.6667, 0.4303], ["N", 0.3333, 0.1667, 0.4303], ["N", 0.5, 0.5, 0.4303], ["N", 0.6667, 0.8333, 0.4303], ["N", 0.5, 0.0, 0.4303], ["N", 0.6667, 0.3333, 0.4303], ["N", 0.8333, 0.6667, 0.4303], ["N", 0.8333, 0.1667, 0.4303], ["Ga", 0.0, 0.5, 0.3874], ["Ga", 0.1667, 0.8333, 0.3874], ["Ga", 0.0, 0.0, 0.3874], ["Ga", 0.1667, 0.3333, 0.3874], ["Ga", 0.3333, 0.6667, 0.3874], ["Ga", 0.3333, 0.1667, 0.3874], ["Ga", 0.5, 0.5, 0.3874], ["Ga", 0.6667, 0.8333, 0.3874], ["Ga", 0.5, 0.0, 0.3874], ["Ga", 0.6667, 0.3333, 0.3874], ["Ga", 0.8333, 0.6667, 0.3874], ["Ga", 0.8333, 0.1667, 0.3874], ["N", 0.1667, 0.6667, 0.3733], ["N", 0.3333, 1.0, 0.3733], ["N", 0.1667, 0.1667, 0.3733], ["N", 0.3333, 0.5, 0.3733], ["N", 0.5, 0.8333, 0.3733], ["N", 0.5, 0.3333, 0.3733], ["N", 0.6667, 0.6667, 0.3733], ["N", 0.8333, 1.0, 0.3733], ["N", 0.6667, 0.1667, 0.3733], ["N", 0.8333, 0.5, 0.3733], ["N", 0.0, 0.8333, 0.3733], ["N", 1.0, 0.3333, 0.3733], ["H", 0.3333, 1.0, 0.351], ["H", 0.1667, 0.1667, 0.351], ["H", 0.3333, 0.5, 0.351], ["H", 0.5, 0.8333, 0.351], ["H", 0.6667, 0.6667, 0.351], ["H", 0.6667, 0.1667, 0.351], ["H", 0.8333, 0.5, 0.351], ["H", 0.0, 0.8333, 0.351], ["H", 1.0, 0.3333, 0.351], ["Ga", 0.0045, 0.5071, 0.0019], ["Ga", 0.1777, 0.838, 0.9996], ["Ga", 0.9912, 0.9911, 0.0025], ["Ga", 0.1611, 0.3301, 0.9993], ["Ga", 0.3324, 0.6658, 0.008], ["Ga", 0.3315, 0.171, 0.9995], ["Ga", 0.5138, 0.5015, 0.9993], ["Ga", 0.6632, 0.8286, 0.0], ["Ga", 0.5036, 0.0072, 0.9988], ["Ga", 0.6689, 0.3303, 0.9988], ["Ga", 0.8379, 0.6663, 0.998], ["Ga", 0.8342, 0.1671, 0.9984], ["N", 0.1707, 0.672, 0.0167], ["N", 0.3383, 0.0074, 0.0138], ["N", 0.1607, 0.1646, 0.0139], ["N", 0.3371, 0.4979, 0.0119], ["N", 0.4989, 0.8361, 0.014], ["N", 0.5016, 0.3318, 0.0141], ["N", 0.6734, 0.6682, 0.0144], ["N", 0.8268, 0.9981, 0.0145], ["N", 0.6698, 0.1661, 0.0142], ["N", 0.8335, 0.4998, 0.0139], ["N", 0.0055, 0.8301, 0.0138], ["N", 0.0008, 0.3355, 0.0142], ["Ga", 0.1654, 0.6677, 0.0586], ["Ga", 0.3343, 0.0013, 0.0564], ["Ga", 0.1661, 0.1662, 0.0567], ["Ga", 0.3339, 0.4973, 0.057], ["Ga", 0.502, 0.8364, 0.0574], ["Ga", 0.5006, 0.3324, 0.0565], ["Ga", 0.6685, 0.6669, 0.0567], ["Ga", 0.8321, 0.0006, 0.0569], ["Ga", 0.6675, 0.1671, 0.0564], ["Ga", 0.8323, 0.4999, 0.0564], ["Ga", 0.0003, 0.8317, 0.0566], ["Ga", 0.9994, 0.3329, 0.0567], ["N", 0.0, 0.5, 0.071], ["N", 0.1667, 0.8333, 0.071], ["N", 0.0, 0.0, 0.071], ["N", 0.1667, 0.3333, 0.071], ["N", 0.3333, 0.6667, 0.071], ["N", 0.3333, 0.1667, 0.071], ["N", 0.5, 0.5, 0.071], ["N", 0.6667, 0.8333, 0.071], ["N", 0.5, 0.0, 0.071], ["N", 0.6667, 0.3333, 0.071], ["N", 0.8333, 0.6667, 0.071], ["N", 0.8333, 0.1667, 0.071], ["Ga", 0.0, 0.5, 0.1139], ["Ga", 0.1667, 0.8333, 0.1139], ["Ga", 0.0, 0.0, 0.1139], ["Ga", 0.1667, 0.3333, 0.1139], ["Ga", 0.3333, 0.6667, 0.1139], ["Ga", 0.3333, 0.1667, 0.1139], ["Ga", 0.5, 0.5, 0.1139], ["Ga", 0.6667, 0.8333, 0.1139], ["Ga", 0.5, 0.0, 0.1139], ["Ga", 0.6667, 0.3333, 0.1139], ["Ga", 0.8333, 0.6667, 0.1139], ["Ga", 0.8333, 0.1667, 0.1139], ["N", 0.1667, 0.6667, 0.1279], ["N", 0.3333, 1.0, 0.1279], ["N", 0.1667, 0.1667, 0.1279], ["N", 0.3333, 0.5, 0.1279], ["N", 0.5, 0.8333, 0.1279], ["N", 0.5, 0.3333, 0.1279], ["N", 0.6667, 0.6667, 0.1279], ["N", 0.8333, 1.0, 0.1279], ["N", 0.6667, 0.1667, 0.1279], ["N", 0.8333, 0.5, 0.1279], ["N", 0.0, 0.8333, 0.1279], ["N", 1.0, 0.3333, 0.1279], ["Ga", 0.1667, 0.6667, 0.1708], ["Ga", 0.3333, 1.0, 0.1708], ["Ga", 0.1667, 0.1667, 0.1708], ["Ga", 0.3333, 0.5, 0.1708], ["Ga", 0.5, 0.8333, 0.1708], ["Ga", 0.5, 0.3333, 0.1708], ["Ga", 0.6667, 0.6667, 0.1708], ["Ga", 0.8333, 1.0, 0.1708], ["Ga", 0.6667, 0.1667, 0.1708], ["Ga", 0.8333, 0.5, 0.1708], ["Ga", 0.0, 0.8333, 0.1708], ["Ga", 1.0, 0.3333, 0.1708], ["N", 0.0, 0.5, 0.1849], ["N", 0.1667, 0.8333, 0.1849], ["N", 0.0, 0.0, 0.1849], ["N", 0.1667, 0.3333, 0.1849], ["N", 0.3333, 0.6667, 0.1849], ["N", 0.3333, 0.1667, 0.1849], ["N", 0.5, 0.5, 0.1849], ["N", 0.6667, 0.8333, 0.1849], ["N", 0.5, 0.0, 0.1849], ["N", 0.6667, 0.3333, 0.1849], ["N", 0.8333, 0.6667, 0.1849], ["N", 0.8333, 0.1667, 0.1849], ["Ga", 0.0, 0.5, 0.2278], ["Ga", 0.1667, 0.8333, 0.2278], ["Ga", 0.0, 0.0, 0.2278], ["Ga", 0.1667, 0.3333, 0.2278], ["Ga", 0.3333, 0.6667, 0.2278], ["Ga", 0.3333, 0.1667, 0.2278], ["Ga", 0.5, 0.5, 0.2278], ["Ga", 0.6667, 0.8333, 0.2278], ["Ga", 0.5, 0.0, 0.2278], ["Ga", 0.6667, 0.3333, 0.2278], ["Ga", 0.8333, 0.6667, 0.2278], ["Ga", 0.8333, 0.1667, 0.2278], ["N", 0.1667, 0.6667, 0.2418], ["N", 0.3333, 1.0, 0.2418], ["N", 0.1667, 0.1667, 0.2418], ["N", 0.3333, 0.5, 0.2418], ["N", 0.5, 0.8333, 0.2418], ["N", 0.5, 0.3333, 0.2418], ["N", 0.6667, 0.6667, 0.2418], ["N", 0.8333, 1.0, 0.2418], ["N", 0.6667, 0.1667, 0.2418], ["N", 0.8333, 0.5, 0.2418], ["N", 0.0, 0.8333, 0.2418], ["N", 1.0, 0.3333, 0.2418], ["H", 0.3333, 1.0, 0.2642], ["H", 0.1667, 0.1667, 0.2642], ["H", 0.3333, 0.5, 0.2642], ["H", 0.5, 0.8333, 0.2642], ["H", 0.6667, 0.6667, 0.2642], ["H", 0.6667, 0.1667, 0.2642], ["H", 0.8333, 0.5, 0.2642], ["H", 0.0, 0.8333, 0.2642], ["H", 1.0, 0.3333, 0.2642], ["Tb", 0.3459, 0.0355, 0.9312], ["Tb", 0.5215, 0.7511, 0.8118], ["O", 0.9381, 0.0319, 0.8995], ["Tb", 0.2065, 0.0809, 0.6785], ["O", 0.347, 0.0216, 0.7049], ["O", 0.4534, 0.5299, 0.8374], ["O", 0.3479, 0.5164, 0.7146], ["O", 0.5116, 0.0139, 0.9581], ["Tb", 0.6377, 0.6169, 0.7556], ["Tb", 0.3166, 0.6714, 0.7489], ["O", 0.9778, 0.3162, 0.7061], ["O", 0.393, 0.2143, 0.6557], ["O", 0.6469, 0.3464, 0.7072], ["O", 0.4693, 0.5277, 0.6523], ["O", 0.4945, 0.3852, 0.757], ["O", 0.8324, 0.9512, 0.7141], ["Tb", 0.961, 0.4565, 0.8698], ["O", 0.0298, 0.5072, 0.6536], ["O", 0.1468, 0.6252, 0.711], ["O", 0.2501, 0.2844, 0.7993], ["Mg", 0.4958, 0.0193, 0.8009], ["O", 0.1634, 0.1434, 0.7231], ["O", 0.0976, 0.6818, 0.8853], ["Tb", 0.354, 0.4372, 0.934], ["Tb", 0.7915, 0.8357, 0.9312], ["O", 0.4007, 0.1026, 0.7757], ["O", 0.1556, 0.4218, 0.864], ["O", 0.8861, 0.4101, 0.9154], ["O", 0.0884, 0.0188, 0.8446], ["O", 0.7575, 0.1984, 0.8706], ["Tb", 0.477, 0.3941, 0.8073], ["O", 0.1461, 0.4385, 0.7642], ["Tb", 0.0056, 0.8255, 0.8702], ["O", 0.6688, 0.3225, 0.6522], ["Tb", 0.6038, 0.2659, 0.7526], ["Mg", 0.1806, 0.7585, 0.8066], ["O", 0.7856, 0.82, 0.8461], ["O", 0.4184, 0.9366, 0.9001], ["O", 0.6301, 0.9883, 0.8237], ["O", 0.8606, 0.4814, 0.7546], ["O", 0.4451, 0.243, 0.8434], ["Mg", 0.6191, 0.2544, 0.8624], ["O", 0.8902, 0.1064, 0.7681], ["O", 0.0784, 0.9844, 0.7786], ["O", 0.1485, 0.3269, 0.9579], ["O", 0.5169, 0.4917, 0.8955], ["Tb", 0.6737, 0.6009, 0.8579], ["O", 0.9121, 0.1202, 0.8353], ["Mg", 0.4193, 0.2947, 0.8828], ["O", 0.7136, 0.8199, 0.7774], ["Tb", 0.8979, 0.9584, 0.8067], ["O", 0.0537, 0.5459, 0.9637], ["O", 0.4753, 0.8644, 0.7748], ["O", 0.5442, 0.2452, 0.9041], ["Tb", 0.8501, 0.5083, 0.8054], ["Tb", 0.0736, 0.1851, 0.8676], ["O", 0.7082, 0.8484, 0.6564], ["O", 0.2491, 0.2555, 0.9015], ["Tb", 0.3164, 0.7974, 0.8644], ["Tb", 0.0398, 0.6933, 0.933], ["Tb", 0.7161, 0.9687, 0.867], ["O", 0.8191, 0.6854, 0.899], ["O", 0.1287, 0.2767, 0.6567], ["Tb", 0.2543, 0.0834, 0.814], ["Tb", 0.9255, 0.3111, 0.7535], ["O", 0.1254, 0.9306, 0.9132], ["O", 0.325, 0.6654, 0.6564], ["O", 0.9621, 0.3942, 0.8182], ["O", 0.4704, 0.825, 0.7143], ["O", 0.7963, 0.1851, 0.6564], ["O", 0.4713, 0.9582, 0.6541], ["O", 0.6591, 0.6396, 0.7061], ["O", 0.9947, 0.991, 0.6572], ["Tb", 0.5619, 0.1292, 0.6839], ["O", 0.8534, 0.1882, 0.9585], ["Tb", 0.6996, 0.173, 0.9253], ["Tb", 0.6646, 0.9525, 0.7457], ["O", 0.303, 0.1745, 0.9597], ["Tb", 0.9156, 0.1178, 0.6802], ["Mg", 0.983, 0.0203, 0.7438], ["O", 0.3378, 0.6056, 0.9153], ["Tb", 0.2815, 0.3509, 0.7489], ["O", 0.8437, 0.6605, 0.9572], ["Mg", 0.377, 0.5584, 0.8747], ["Tb", 0.1828, 0.4681, 0.6821], ["Tb", 0.865, 0.7937, 0.685], ["Mg", 0.7952, 0.1936, 0.8224], ["O", 0.2839, 0.6662, 0.8193], ["O", 0.688, 0.2507, 0.7957], ["O", 0.498, 0.764, 0.8643], ["Tb", 0.0982, 0.1117, 0.936], ["O", 0.6743, 0.3168, 0.9594], ["Tb", 0.1834, 0.4419, 0.8139], ["O", 0.5357, 0.4898, 0.9597], ["O", 0.2187, 0.8408, 0.9602], ["O", 0.1719, 0.7578, 0.7646], ["Tb", 0.4725, 0.8188, 0.9326], ["Mg", 0.0196, 0.6538, 0.7369], ["Tb", 0.2772, 0.81, 0.6817], ["O", 0.007, 0.7014, 0.8283], ["O", 0.6907, 0.1478, 0.7272], ["Tb", 0.8552, 0.3997, 0.6809], ["O", 0.6756, 0.9483, 0.9145], ["O", 0.7574, 0.4532, 0.853], ["Tb", 0.6814, 0.4699, 0.9288], ["O", 0.7998, 0.6095, 0.6562], ["O", 0.1599, 0.8754, 0.6549], ["O", 0.436, 0.5795, 0.7751], ["O", 0.6153, 0.7826, 0.9616], ["O", 0.3185, 0.9311, 0.8277], ["Mg", 0.9984, 0.3732, 0.9455], ["Tb", 0.5237, 0.7108, 0.6821], ["Tb", 0.5841, 0.4453, 0.6745], ["O", 0.9454, 0.9544, 0.9637], ["O", 0.0196, 0.8202, 0.7194], ["O", 0.6896, 0.5689, 0.8017], ["Tb", 0.2225, 0.9648, 0.7465]]}, "definitions": "The barrier for holes is the channel's valence edge less the insulator's, and that for electrons is the insulator's conduction edge less the channel's. By our own rule, the glass's valence edge passes over one filled level for every 20 anions, which in oxides usually puts it 0.2 to 0.7 eV under the highest, and with nitrogen can put it further. Its conduction edge passes over up to as many empty levels that are spread over fewer than ten atoms.", "run_times": ["r²SCAN and HSE06 on the channel's crystal in our DFT code (4 atoms): 11 s on 16 vCPUs (Intel Xeon).", "melt, quench and vibrations of the glass with PET-MAD, 6 runs (96 atoms): 1,300 to 1,656 s each on 4 vCPUs (AMD EPYC).", "r²SCAN relaxation of the glass in our DFT code, 6 runs (96 atoms): 92 to 637 s each on 16 vCPUs (AMD EPYC, Intel Xeon).", "levels of the glass in our DFT code, once with HSE06 and twice with dielectric-dependent PBE0, 6 runs (96 atoms): 209 to 349 s each on 16 vCPUs (AMD EPYC, Intel Xeon).", "melt and quench of the insulator on the channel with PET-MAD, 10 runs (285 atoms): 995 to 2,160 s each on 16 vCPUs (AMD EPYC, Intel Xeon).", "r²SCAN relaxation of the stack in our DFT code, 10 runs (375 atoms): 331 to 1,245 s each on 16 vCPUs (AMD EPYC, Intel Xeon)."]}